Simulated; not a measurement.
{"formula": "SrZrO3", "space_group": "Pnma", "property": "shifts of the vibrations at Γ with pressure", "method": {"name": "harmonic modes at Γ, from force constants by perturbation theory in r²SCAN, in cells with 2% less and more volume, with the shape and atoms relaxed", "program": "The DFT code, with our own scripts for the modes and their slopes", "known_error": "In our tests on 14 insulators without moments, half of 62 measured slopes, all under 10 cm⁻¹ per GPa, were met within 0.4, and nine in ten within 1.1."}, "notes": ["A Grüneisen parameter is −d ln ν/d ln V, and a slope is that times the frequency over the bulk modulus, both at zero pressure and 0 K.", "In our tests, two codes' Grüneisen parameters differed by up to 0.15 for lines above 170 cm⁻¹, and mostly by up to 0.4 for those from 90 to 150, and none under 90 was compared. For a line near 90 cm⁻¹ that pressure softens fast, they were −5.9 and −4.4.", "Polar modes are taken at their transverse frequencies.", "The remaining notes are on the crystal's structure and ground state.", "The gap in r²SCAN is typically 20 to 30% too narrow, by our tests."], "structure": {"cell": {"a": 5.84, "b": 8.209, "c": 5.793}, "sites": [["Sr", "4c", 0.0306, 0.25, 0.4933], ["Zr", "4a", 0, 0, 0], ["O", "4c", 0.4812, 0.25, 0.5745], ["O", "8d", 0.2145, 0.5393, 0.7143]], "relaxed_in": "r²SCAN", "starting_structure": "a measured one from the Crystallography Open Database"}, "values": {"highest_mode_slope_cm-1_per_GPa": 5.5, "highest_mode_gruneisen_parameter": 1.12, "least_gruneisen_parameter_of_modes_from_50_cm-1": 0.33, "modes": [{"frequency_cm-1": 98, "symmetry": "Ag", "allowed_in": "Raman", "gruneisen_parameter": 3.1, "slope_cm-1_per_GPa": 1.9, "kinetic_energy_and_motion": "Sr 59%, O 41%"}, {"frequency_cm-1": 109, "symmetry": "Ag", "allowed_in": "Raman", "gruneisen_parameter": 2.8, "slope_cm-1_per_GPa": 1.9, "kinetic_energy_and_motion": "Sr 74%, O 26%"}, {"frequency_cm-1": 175, "symmetry": "Ag", "allowed_in": "Raman", "gruneisen_parameter": 2.61, "slope_cm-1_per_GPa": 2.9, "kinetic_energy_and_motion": "Sr 63%, O 37%"}, {"frequency_cm-1": 256, "symmetry": "Ag", "allowed_in": "Raman", "gruneisen_parameter": 1.69, "slope_cm-1_per_GPa": 2.7, "kinetic_energy_and_motion": "O 97%"}, {"frequency_cm-1": 283, "symmetry": "Ag", "allowed_in": "Raman", "gruneisen_parameter": 1.6, "slope_cm-1_per_GPa": 2.8, "kinetic_energy_and_motion": "O 100%"}, {"frequency_cm-1": 368, "symmetry": "B1u", "allowed_in": "infrared", "gruneisen_parameter": 0.33, "slope_cm-1_per_GPa": 0.8, "kinetic_energy_and_motion": "Zr 54%, O 37%"}, {"frequency_cm-1": 409, "symmetry": "Ag", "allowed_in": "Raman", "gruneisen_parameter": 0.92, "slope_cm-1_per_GPa": 2.4, "kinetic_energy_and_motion": "O 100%"}, {"frequency_cm-1": 546, "symmetry": "Ag", "allowed_in": "Raman", "gruneisen_parameter": 1.95, "slope_cm-1_per_GPa": 6.7, "kinetic_energy_and_motion": "O 100%; stretches Zr–O"}, {"frequency_cm-1": 760, "symmetry": "B2g", "allowed_in": "Raman", "gruneisen_parameter": 1.13, "slope_cm-1_per_GPa": 5.4, "kinetic_energy_and_motion": "O 100%; stretches Zr–O"}, {"frequency_cm-1": 787, "symmetry": "B3g", "allowed_in": "Raman", "gruneisen_parameter": 1.12, "slope_cm-1_per_GPa": 5.5, "kinetic_energy_and_motion": "O 100%; stretches Zr–O"}], "other_modes_as_cm-1_and_gruneisen_parameter": [[95, 2.6], [97, 1.6], [104, 2.1], [115, 2.4], [119, 2.5], [128, 1.8], [130, 3.1], [136, 2.5], [136, 2.9], [142, 3.7], [144, 2.0], [146, 1.0], [147, 2.5], [152, 2.8], [158, 1.7], [195, 1.43], [202, 0.73], [203, 1.93], [209, 1.63], [212, 0.92], [212, 1.25], [238, 2.09], [246, 1.54], [249, 2.01]], "bulk_modulus_GPa": 160, "percent_change_of_axes_for_1_percent_of_volume": {"a": 0.34, "b": 0.34, "c": 0.32}}, "measured": ["Measured: bulk modulus 157 GPa (powder, quoted from McKnight et al. and Knight and Bull)."], "ground_state": {"method": "r²SCAN", "program": "dft", "energy_above_hull_meV_per_atom": 0, "magnetic_order": "none"}, "notes_on_the_results": {"notes": ["23 more frequencies, from 261 to 719 cm⁻¹, aren't listed.", "A separate calculation of its harmonic spectrum, by frozen waves, found no imaginary mode at its own wavevectors."]}, "run_times": {"this_property": ["r²SCAN relaxation in a fixed cell, 6 runs (20 atoms, 150 k-points): from 13 s (1 step) to 65 s (3 steps) on 16 vCPUs, summing to 3.8 min.", "r²SCAN DFPT Γ-point phonons with their ground state, 3 runs (20 atoms, 36 k-points): 3.2 to 5.5 min each on 16 vCPUs (AMD EPYC), summing to 12 min.", "Together these used 4.2 vCPU-hours."]}}